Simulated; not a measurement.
{"formula": "Ba2YGaTe5", "space_group": "Cmc2_1", "property": "point defect", "of": {"defect": "K on Ba's site", "site": ["Ba", "4a", 0, 0.1268, 0.3612]}, "method": {"name": "DD-RSH-CAM supercell at one k-point, with the atoms held where r²SCAN+rVV10 left them after a search in PBEsol, and corrected for its size", "program": "VASP 6.6.1, with our DFT code for the band gap and the permittivities, and pydefect 0.10.1 for the correction", "known_error": "Four deep acceptors' levels were 0.4 to 1.2 eV deeper than measured."}, "notes": ["This K has no valence electron left to give once the defect's charge is −1, so at +1 the further holes are on the host's atoms. Only the nearest neighbours are listed, so longer bonds may be left out.", "The remaining notes are on the crystal's structure and ground state.", "Without spin–orbit coupling, a narrow gap in r²SCAN+rVV10 of a compound of Sb, Te, Hg or Tl can be too wide as well as too narrow.", "With spin–orbit coupling a gap in r²SCAN+rVV10 is usually too narrow, so it needn't be nearer the real one than the gap without."], "caution": "Some of these results are doubtful; see the notes after them.", "structure": {"cell": {"a": 4.467, "b": 20.16, "c": 14.149}, "sites": [["Ba", "4a", 0, 0.1215, 0], ["Ba", "4a", 0, 0.1268, 0.3612], ["Y", "4a", 0, 0.204, 0.6625], ["Ga", "4a", 0, 0.4405, 0.2609], ["Te", "4a", 0, 0.0439, 0.653], ["Te", "4a", 0, 0.2969, 0.0175], ["Te", "4a", 0, 0.3126, 0.3168], ["Te", "4a", 0, 0.3518, 0.6795], ["Te", "4a", 0, 0.4984, 0.9207]], "relaxed_in": "r²SCAN+rVV10", "starting_structure": "a measured one from the Crystallography Open Database"}, "values": {"host_band_gap_eV": 1.35, "stable_charges": [1, -1], "further_charges_may_be_stable": true, "transition_levels": [{"charges": "+1/-1", "above_valence_band_eV": 0.18, "below_conduction_band_eV": 1.17}]}, "ground_state": {"method": "r²SCAN+rVV10", "program": "our DFT code", "energy_above_hull_meV_per_atom": 0, "magnetic_order": "none"}, "notes_on_the_results": {"notes": ["Charges from +1 to −1 were calculated, in a supercell of 54 atoms whose images lie 12.1 Å apart. There, at one mean-value k-point, away from Γ, VASP relaxed ten defect structures with PBEsol, and then, with r²SCAN+rVV10, the best at each charge that the defect held. A relaxation stops, often at its first step in the second functional, once it is predicted to gain under 4 meV more in the first or 8 meV in the second, and that gain is counted. One that runs out of steps may have up to 50 meV left. The size correction (after Kumagai and Oba) uses a static permittivity of 13.4 to 14.4 by axis. Of two sites it is on the one that is lowest at a charge of −1, by 0.02 eV in PBEsol. Its other charges were started only there, and on another site its levels may differ.", "VASP then ran DD-RSH-CAM on three of the defect's structures and on the perfect cell, with the atoms held. Those are the states that were stable in r²SCAN or might become so, and the hybrid hasn't tested any other charge. The valence-band top is the perfect cell's highest level, moved by r²SCAN's step from its k-point to the true top, and the gap of 1.3 eV is DD-RSH-CAM's by our DFT code. These values leave out spin–orbit coupling, which narrows the ground state's gap by 0.23 eV. DD-RSH-CAM's share of exact exchange falls from 100% at short range to 13% at long range, which is the inverse of the crystal's electronic permittivity, and is half way between at 0.4 Å.", "As the Fermi level rises through the gap, the defect's charge goes from +1 to −1. (+1/−1) lies 0.18 eV above the valence-band top and 1.17 eV below the conduction-band bottom. It takes more than one electron at once, but there the charge 0 lies 0.03 eV higher, so near that a negative U isn't shown.", "Counting from the valence-band top, the study from r²SCAN+rVV10's energies, in HSE06's gap of 1.1 eV, has (0/−1) at 0.19 eV. That puts (0/−1) 0.89 eV below HSE06's conduction-band bottom. That study's energy at a charge of 0 isn't plain r²SCAN's, whose self-interaction tends to spread a carrier. The trapped hole's energy is taken from its orbital, as calculated in the same structure without that carrier.", "At a charge of −1, it has 7 Te at 3.43 to 3.80 Å, where Ba had 7 Te at 3.43 to 3.80 Å. At a charge of +1, it has 7 Te at 3.31 to 3.86 Å, where Ba had 7 Te at 3.43 to 3.80 Å (of which 1 Te is now 4.25 Å away), and lies 0.6 Å off the site, and 2 Te atoms have moved 0.8 Å towards the defect's site, and two Te have formed a bond of 2.88 Å.", "No starting structure put a second hole into the first one's distortion, so a state with two may lie lower than any here, which would deepen its level or add one."]}, "run_times": {"this_property": ["Our DFT code, r²SCAN DFPT permittivity and Born charges with their ground state (18 atoms, 81 k-points, further k-points of its own for the field's response): 3.2 min on 16 vCPUs (AMD EPYC).", "Our DFT code, RPA@r²SCAN dielectric matrix at one q-point with its ground state (18 atoms, 3 k-points, 2,658 empty bands, 100 eV screening cutoff): 8.6 min on 16 vCPUs (Intel Xeon).", "Our DFT code, DD-RSH-CAM single point (18 atoms, 24 k-points): 4.0 min on 32 vCPUs (AMD EPYC).", "Our DFT code, DD-RSH-CAM's screened stand-in single point with band energies (18 atoms, 24 k-points, bands at 1 k-point): 5.2 min on 32 vCPUs (AMD EPYC).", "Our DFT code, r²SCAN single point (18 atoms, 20 k-points): 29 s on 4 vCPUs (AMD EPYC).", "Our DFT code, r²SCAN single point (18 atoms, 81 k-points): 22 s on 16 vCPUs (AMD EPYC).", "Our DFT code, r²SCAN single point with band energies, 2 runs (18 atoms, 40 k-points): 23 s (bands at 16 k-points) and 54 s (bands at 66 k-points) on 16 vCPUs (AMD EPYC).", "Our DFT code, r²SCAN single point with band energies (18 atoms, 40 k-points, bands at 4 k-points): 37 s on 4 vCPUs (AMD EPYC 9R45).", "Our DFT code, HSE06 single point with band energies (18 atoms, 24 k-points, bands at 1 k-point): 4.0 min on 32 vCPUs (AMD EPYC).", "Our DFT code, r²SCAN DFPT Γ-point phonons, permittivity and Born charges with their ground state (18 atoms, 81 k-points, further k-points of its own for the field's response): 16 s on one H100 GPU.", "pydefect, finite-size charge corrections, 14 runs: 1 to 4 s each on 4 vCPUs (AMD EPYC), summing to 39 s.", "Its runs, timed or not, include those on the perfect crystal, and the semilocal search for the defect's structures."]}}